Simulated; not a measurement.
{"formula": "La6Bi2ON", "space_group": "Fm-3m", "property": "plasma frequency and Fermi velocity", "method": {"name": "r²SCAN+rVV10", "program": "The DFT code and BoltzTraP2 26.3.1", "known_error": "In our tests on 28 metals, its plasma frequencies missed the measured ones by 13% in the median and were mostly too high, most of all in the magnets Fe and FeSn, at 1.7 and 2.6 times the measured."}, "notes": ["BoltzTraP2 interpolated the bands from 3654 irreducible k-points. The sums over the Fermi surface are at 300 K, without spin–orbit coupling. The plasma frequency is Drude's, unscreened. All electrons are taken to have one mean free path λ, which isn't calculated. Correlations that make electrons heavier are left out."], "structure": {"cell": {"a": 10.138}, "sites": [["La", "24e", 0.2516, 0, 0], ["Bi", "8c", 0.25, 0.25, 0.25], ["O", "4a", 0, 0, 0], ["N", "4b", 0.5, 0.5, 0.5]], "relaxed_in": "r²SCAN+rVV10", "starting_structure": "a calculated one from the Alexandria database"}, "values": {"plasma_frequency_eV": 4.82, "rms_fermi_velocity_1e5_m_per_s": 5.26, "resistivity_times_mean_free_path_1e-16_ohm_m2": 11.8}, "ground_state": {"method": "r²SCAN+rVV10", "program": "dft", "energy_above_hull_meV_per_atom": 77, "magnetic_order": "none"}, "notes_on_the_results": {"notes": ["On their own k-mesh, these sums have 0.84 states per eV and atom at the Fermi level."]}, "run_times": {"this_property": ["r²SCAN+rVV10 single point with band energies, 2 runs (10 atoms, 6×6×6 k-mesh): 17 s (bands at 20 k-points) and 21 s (bands at 35 k-points) on 4 vCPUs (AMD EPYC).", "r²SCAN+rVV10 single point with band energies, 12 runs (10 atoms, 6×6×6 k-mesh): from 12 s (bands at 84 k-points) to 80 s (bands at 1,827 k-points) on 16 vCPUs (AMD EPYC), summing to 6.3 min.", "BoltzTraP2, band interpolation and Boltzmann transport, 6 runs (10 atoms, 8 bands): from 6 s (20 irreducible k-points) to 43 s (1,330 irreducible k-points) on 4 vCPUs (AMD EPYC), summing to 84 s.", "BoltzTraP2, band interpolation and Boltzmann transport (10 atoms, 8 bands, 3,654 irreducible k-points): 3.0 min on 32 vCPUs (AMD EPYC).", "Together these used 3.4 vCPU-hours."]}}